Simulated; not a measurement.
{"formula": "Ti3V2O9", "space_group": "C2/c", "property": "surface energy and band edges", "of": {"face": "(1 1 -4)", "termination": "2 O (out of Ti2O9), with Ti2O7 (out of Ti2O9) at 1.07 Å and Ti2V4 at 1.29 Å beneath it as cut"}, "method": {"name": "r²SCAN+U (U = 1.4 eV on Ti and 1 eV on V) on a slab", "program": "dft", "known_error": "Magnets with a gap are untested, and on ten faces of other crystals ionisation energies were on average 0.8 eV too low in r²SCAN and 0.4 eV off in HSE06, and up to 1.7 and 1.1 too low. No slab in those tests had a U."}, "notes": ["The slab was started in the crystal's magnetic order, and no other was tried at the face.", "The moments are sizes, for each element's outermost atoms, however deep those lie. Each is within a sphere whose radius is about 0.4 of its atom's shortest bond, so a change in that bond at the face changes the value by that alone.", "The cut isn't flat, but goes round some atoms.", "The cut breaks 7.9 Ti–O (1.90 to 2.06 Å) and 7.9 V–O (2.00 to 2.14 Å) bonds per nm², for the two new faces together.", "The slab is bare and stoichiometric. A learned potential (PET-OMat) chose its cut and starting positions, from which r²SCAN+U relaxed it, with its middle held. A reconstruction may have been missed.", "The remaining notes are on the crystal's structure and ground state.", "In our tests on oxides, the gap in r²SCAN with a U missed measured ones by 0.5 eV on average, and was about as often too wide as too narrow.", "r²SCAN+U can choose the wrong magnetic order, or give one to a crystal that really has none."], "caution": "Some of these results are doubtful; see the notes after them.", "structure": {"cell": {"a": 16.96, "b": 5.032, "c": 7.075, "beta": 105.66}, "sites": [["Ti", "4a", 0, 0, 0], ["Ti", "8f", 0.2156, 0.0027, 0.076], ["V", "8f", 0.0749, 0.5004, 0.3953], ["O", "4e", 0, 0.8206, 0.25], ["O", "8f", 0.0442, 0.3402, 0.1261], ["O", "8f", 0.1082, 0.1436, 0.521], ["O", "8f", 0.1767, 0.33, 0.9332], ["O", "8f", 0.2263, 0.1734, 0.3209]], "relaxed_in": "r²SCAN+U (U = 1.4 eV on Ti and 1 eV on V)", "starting_structure": "a calculated one from the Open Quantum Materials Database", "slab": {"atoms": 308, "thickness_A": 18.1, "surface_cell": {"a": 8.85, "b": 19.99, "gamma": 93.7}}}, "values": {"surface_energy_J_per_m2": 1.15, "ionisation_energy_eV": 5.59, "electron_affinity_eV": 4.42, "gap_at_face_eV": 1.17, "tensile_surface_stress_averaged_over_directions_N_per_m": 0.4, "outer_atoms_move_out_from_slab_middle_A": {"O": {"least": -0.24, "greatest": -0.1}}, "moment_within_spheres_of_topmost_atoms_μB": {"V": 1.43}, "their_moment_within_spheres_in_the_crystal_μB": {"V": 1.42}}, "ground_state": {"method": "r²SCAN+U", "program": "dft", "energy_above_hull_meV_per_atom": 14, "magnetic_order": "antiferromagnetic"}, "notes_on_the_results": {"notes": ["A calculation of the band edges in HSE06 failed.", "The surface stress isn't converged with thickness: a thinner slab gives 0.9 N/m.", "In the slab's middle, the orbitals that have a U started from the crystal's own filling. Near its faces they went on from a thinner slab's, which had started from that too. The free atoms were slightly shaken. Some or all of the outer V ions ended in another filling than the crystal's. The outer ions' other fillings weren't searched, and one may lie lower.", "Another cut of this face, which the learned potential puts about as low or lower, wasn't calculated to the end or failed a check."]}, "run_times": {"this_property": ["The learned potential PET-OMat, first guess at the structure, which DFT may not use (28 atoms): 11 s on 4 vCPUs (AMD EPYC).", "The learned potential PET-OMat, screening and relaxations of candidate slabs, 5 runs: from 1.8 min (at most 96 atoms, 1 face) to 12 min (at most 200 atoms, 7 faces) on 16 vCPUs (AMD EPYC), summing to 28 min.", "r²SCAN+U relaxation in a fixed cell, 10 runs (spin-polarised): from 53 s (28 atoms, 36 k-points, 6 steps) to 11 min (196 atoms, 2 k-points, cell with vacuum, 9 steps) on 16 vCPUs, summing to 38 min.", "r²SCAN+U relaxation in a fixed cell (308 atoms, 2 k-points, spin-polarised, cell with vacuum, 9 steps): 12 min on 32 vCPUs (AMD EPYC).", "r²SCAN+U single point, 22 runs (spin-polarised): from 19 s (28 atoms, 36 k-points) to 34 min (84 atoms, 77 k-points, cell with vacuum) on 16 vCPUs (AMD EPYC), summing to 2.0 h.", "r²SCAN+U single point (308 atoms, 6 k-points, spin-polarised, cell with vacuum): 10 min on 32 vCPUs (AMD EPYC).", "r²SCAN+U single point with band energies, 3 runs (spin-polarised): from 13 s (28 atoms, 36 k-points, bands at 1 k-point) to 4.3 min (84 atoms, 24 k-points, bands at 29 k-points, cell with vacuum) on 16 vCPUs (AMD EPYC), summing to 8.3 min.", "r²SCAN+U single point with band energies (308 atoms, 6 k-points, bands at 11 k-points, spin-polarised, cell with vacuum): 25 min on 32 vCPUs (AMD EPYC).", "HSE06 single point with band energies (28 atoms, 36 k-points, bands at 3 k-points, spin-polarised): 2.8 min on 16 vCPUs (AMD EPYC).", "HSE06 single point, unfinished (56 atoms, 12 k-points, spin-polarised, cell with vacuum): 20 h on 16 vCPUs (AMD EPYC).", "HSE06 single point (56 atoms, 8 k-points, spin-polarised, cell with vacuum): 1.9 h on 16 vCPUs (AMD EPYC).", "HSE06 single point, out of memory (196 atoms, 2 k-points, spin-polarised, cell with vacuum): 27 s on 16 vCPUs (AMD EPYC).", "Together these used 429 vCPU-hours.", "These runs were for 6 cuts of its faces together."]}}